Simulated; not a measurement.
{"fragment": "NH3", "formula": "H3N", "covered_by": "CO*, 10 in the cell, or 9.8 a nm²", "face": "Ru(0001)", "about": "Part of a network of reactions for the thermal atomic layer deposition of Ru on itself. The slab was cut from the crystal at rev-vdW-DF2's lattice (a = 2.711, c = 4.276 Å), and is 6.4 Å thick, with its lowest 50% of atoms held. In rev-vdW-DF2's tests of this slab with Cl, CO and an adatom, a finer k-mesh than the energies' moved an energy of adsorption by up to 0.01 eV (0.5%), a wider cell (where the site was the same) by 0.01 eV (0.6%), and more held layers by 0.07 eV (3.3%), where the percentages are of those energies' mean size.", "method": "Plane-wave PAW DFT in our DFT code. rev-vdW-DF2 made the structures and vibrations, from starts that learned potentials proposed, and r²SCAN+rVV10, optB88-vdW and RPBE are single points on those structures. optB88-vdW is close kin to rev-vdW-DF2, so their agreement shows little. RPBE has no dispersion, so it binds large fragments too weakly, to the slab and to each other. A star marks what is adsorbed. Energies are electronic, with no zero-point energy unless they say so. PET-MAD ran with D3 dispersion. The slab is Ru64, with its lowest 32 atoms held, in a cell of 1.02 nm² by 22.5 Å, with a dipole correction. Its k-mesh is 2×2 shifted for structures and 3×3 shifted for energies, which are extrapolated from a Gaussian smearing of 0.2 eV. Each energy had a search for lower electronic states. rev-vdW-DF2's also tested for a magnet, and the other methods have spin only where it found one. In a bond or a structure the slab's atoms are marked (s) and the layer's (l), and z is from the slab's highest atom under the layer alone. Atoms count as bonded within 1.22 times the sum of their covalent radii plus 0.1 Å, and hollows of different stacking aren't told apart. Wavenumbers are with the slab held still, so by the reduced mass the stretch of a bond to one of its atoms is too low, by up to about half where that atom is much the lighter. The layer is held still too, so the stretch of a heavy atom's bond to one of its light atoms can be several times too low. The layer's copies are spectators, and whatever the equation names is added to them. Every structure has that same count, which stay whole on the slab but are arranged anew, and its energy is taken against the layer alone, as its own search arranged it, which needn't be the lowest way. What is added can squeeze the spectators into the rest of a small cell, which can cost more than on a wide face at this coverage. Only a metal atom that is added, bare or in a complex, may bond to spectators, and not if one of its ligands is their like. Any other bond to one counts as another species, and so as another step. Whether such a layer would form, or last at a process's temperature, isn't tested here.", "the_layer_alone_in_rev-vdW-DF2": {"copies_by_their_bonds": {"C to 3 Ru": 7, "C to 1 Ru": 3}}, "known_errors": ["Against 9 binding energies of H, O and small molecules on Ru, Rh and Ir, derived from measurements, the mean absolute error was 0.33 eV (29% of the mean size) in rev-vdW-DF2, 0.49 (43%) in r²SCAN+rVV10, 0.33 (29%) in optB88-vdW and 0.29 (25%) in RPBE. In rev-vdW-DF2, all of them were too strong. RPBE's error is mostly that of NH₃ and two alkanes, which it binds too weakly or not at all. In rev-vdW-DF2, 7 differences between them of over 0.2 eV (0.61 on average) were 25% off, and 100% had the right sign. So rev-vdW-DF2 missed our pass mark (0.2 eV and 25%, with differences under 50% off and 85% right in sign). Trends between faces are barely tested. No measured case had a halogen, a precursor or a large ligand, or was on Mo or a compound.", "That check is of clean faces. Among spectators only two values were checked, water's binding among O on Ru and CO's barrier to burning among O on Rh (with 0.44 of a layer, against the measured 0.5), and the mean absolute error was 0.18 eV (20% of the mean size) in rev-vdW-DF2, 0.33 (37%) in r²SCAN+rVV10, 0.18 (21%) in optB88-vdW and 0.27 (30%) in RPBE. These are too few for a pass.", "A lower arrangement may exist. A fragment that is no step's reactant has seldom had such a start.", "Of 161 random states and tops on covered faces, a search twice as long from another seed found one lower by over 0.1 eV for 29 (18%), by 1.12 eV at most, and only a higher one for 25. It found one for 1 of the 2 that had none.", "In 14 random cases with no spin in the narrower cells, VASP's r²SCAN+rVV10 gave the saddles' heights over their two ends within 0.008 eV of this program's on average (1.0% of their mean size), and 0.04 eV at worst."], "search": "The learned potential PET-MAD relaxed 72 starts, and then 32 changes to the lowest. Another learned potential relaxed the lowest again. DFT relaxed 5 of the proposed structures.", "reaction": "NH3(g) → NH3*", "its_energy_eV": {"covered": {"rev-vdW-DF2": -1.73, "r²SCAN+rVV10": -1.84, "optB88-vdW": -1.68, "RPBE": -0.79, "range": "1.05 eV, 70% of their mean size (0.16 eV without RPBE)", "signs": "agree"}, "clean": {"rev-vdW-DF2": -1.19, "r²SCAN+rVV10": -1.3, "optB88-vdW": -1.17, "RPBE": -0.64}}, "rise_from_the_clean_face_eV": {"rev-vdW-DF2": -0.55, "r²SCAN+rVV10": -0.54, "optB88-vdW": -0.52, "RPBE": -0.15, "range": "0.40 eV, 91% of their mean size (0.03 eV without RPBE)", "signs": "agree"}, "in_rev-vdW-DF2": {"bonded": "N to 1 Ru", "bonded_on_the_clean_face": "N to 1 Ru", "bonds_to_the_slab_Å": {"N1–Ru(s)": [2.21]}, "own_bonds_Å": {"N1–H2": 1.03, "N1–H3": 1.03, "N1–H4": 1.03}, "bader_charge_e": 0.23, "bader_charges_e": {"N1": -1.03, "H2": 0.42, "H3": 0.42, "H4": 0.42}, "work_function_eV": {"the_layer_alone": 6.91, "with_it": 6.63}, "wavenumbers_cm-1": "203 232 239 353 737 738 1305 1597 1599 3286 3367 3367", "to_the_nearest_spectators_Å": ["H2–O(l) 2.10", "H3–O(l) 2.13", "H4–O(l) 2.14"], "structure_Å": "N1 0.00 0.00 2.15; H2 0.82 -0.48 2.54; H3 0.01 0.95 2.54; H4 -0.83 -0.47 2.54; Ru(s) -0.01 0.00 -0.05; O(l) 2.64 -1.53 2.57; O(l) 0.01 3.09 2.61; O(l) -2.67 -1.55 2.61"}, "run_times": ["a search for a fragment's layers with the learned potential PET-MAD (104 atoms): 2,716 s on 16 vCPUs (AMD EPYC).", "anneals by molecular dynamics, and relaxations with a learned potential, and not DFT (84 atoms): 67 s on one shared H100.", "relaxations with a learned potential, and not DFT, 2 runs (84 to 88 atoms): 2 s each on one shared H100.", "rev-vdW-DF2 relaxation of a slab in our DFT code, 9 runs (84 to 88 atoms): 60 to 298 s each on 16 vCPUs (AMD EPYC, Intel Xeon).", "rev-vdW-DF2 single point on a slab in our DFT code, with a search for lower electronic states, 3 runs (84 to 88 atoms): 22 to 292 s each on 16 vCPUs (AMD EPYC).", "a search for a fragment's poses with the learned potential PET-MAD (68 atoms): 71 s on 16 vCPUs (AMD EPYC).", "a search for a fragment's poses among spectators with the learned potential PET-MAD (88 atoms): 401 s on 16 vCPUs (Intel Xeon).", "r²SCAN+rVV10 single point on a slab in our DFT code, with a search for lower electronic states, 2 runs (84 to 88 atoms): 122 to 137 s each on 16 vCPUs (AMD EPYC).", "optB88-vdW single point on a slab in our DFT code, with a search for lower electronic states, 2 runs (84 to 88 atoms): 42 to 117 s each on 16 vCPUs (AMD EPYC, Intel Xeon).", "RPBE single point on a slab in our DFT code, with a search for lower electronic states, 2 runs (84 to 88 atoms): 32 to 85 s each on 16 vCPUs (AMD EPYC, Intel Xeon).", "rev-vdW-DF2 force constants of an adsorbate by finite differences in our DFT code (88 atoms): 620 s on 16 vCPUs (Intel Xeon)."]}